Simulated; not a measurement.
{"formula": "Y6CTe3Se2", "space_group": "C2/m", "property": "electric field gradients and quadrupole couplings", "method": {"name": "r²SCAN+rVV10", "program": "dft", "known_error": "In our tests on 74 crystals, 83 quadrupole couplings of various elements lay typically 10% from the measured ones, and within 25% four times in five, though small ones can be far off."}, "notes": ["The gradients are for atoms at rest. Vzz is the tensor's principal value of largest size. A site's number counts its element's sites in the structure's order.", "Spin–orbit coupling is left out, which can move the gradients at and beside Te. In our tests it moved some heavy elements' by next to nothing, and Bi's in Bi₂Se₃ by over half."], "caution": "Some of these results are doubtful; see the notes after them.", "values": {"sites": {"Y1": {"Vzz_1e21_V_per_m2": -3.57, "asymmetry": 0.34}, "Y2": {"Vzz_1e21_V_per_m2": -4.05, "asymmetry": 0.21}, "C": {"Vzz_1e21_V_per_m2": 0.14, "asymmetry": 0.12, "Vzz_axis": "towards a neighbouring Y"}, "Te1": {"Vzz_1e21_V_per_m2": -8.82, "asymmetry": 0.67}, "Te2": {"Vzz_1e21_V_per_m2": 6.51, "asymmetry": 0.89}, "Se": {"Vzz_1e21_V_per_m2": -2.96, "asymmetry": 0.08}}}, "structure": {"cell": {"a": 7.096, "b": 12.258, "c": 7.288, "beta": 108.82}, "sites": [["Y", "4i", 0.2257, 0, 0.7892], ["Y", "8j", 0.2159, 0.1491, 0.2022], ["C", "2a", 0, 0, 0], ["Te", "2d", 0, 0.5, 0.5], ["Te", "4h", 0, 0.1764, 0.5], ["Se", "4g", 0, 0.3352, 0]], "relaxed_in": "r²SCAN+rVV10", "starting_structure": "a calculated one from the Alexandria database"}, "ground_state": {"method": "r²SCAN+rVV10", "program": "dft", "energy_above_hull_meV_per_atom": 3, "magnetic_order": "none"}, "notes_on_the_results": {"notes": ["By Löwdin's projections, C's p orbital along the axis of Vzz holds 1.15 electrons, and the two across it 1.16 each on average. These counts move charge from anions to cations, so they compare only between sites with like neighbours, and to about 0.03 electron. In our tests an imbalance of under 0.2 electron followed the gradient poorly.", "At Y1, Y2, Te1, Te2 and Se, a coarser mesh of k-points may change the gradient by up to a quarter, or by 0.04 × 10²¹ V/m² where it is small.", "Where the asymmetry is near 1, Vzz's sign and axis say little."]}, "run_times": {"this_property": ["r²SCAN+rVV10 single point with electric field gradients, 2 runs (12 atoms): 19 s (288 k-points) and 35 s (648 k-points) on 16 vCPUs (AMD EPYC).", "r²SCAN+rVV10 single point (12 atoms, 288 k-points): 25 s on 16 vCPUs (AMD EPYC).", "Together these used 21 vCPU-minutes."]}}